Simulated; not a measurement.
{"formula": "NbNiRuRh", "space_group": "Pmmm", "property": "Bader charges", "method": {"name": "r²SCAN, with Bader's analysis of the density", "program": "our DFT code", "known_error": "In our tests on over 100 crystals, our DFT code's and VASP's mean charges of an element differed by 0.01 e in the median, and by about 0.3 e at most, in perchlorates, where our DFT code's match a calculation with all the electrons."}, "notes": ["A Bader charge is not an oxidation state: in a salt it's usually smaller, and in an alloy it also counts how the atoms share the space.", "Our own script averages the atoms' charges, and gives any maximum of the density on a bond between two like atoms of a non-metal or metalloid to those atoms.", "Electrons between the atoms, as in an electride, count as an atom's unless the density has a maximum there."], "caution": "The crystal's structure or ground state is in some doubt; see the notes after the results.", "structure": {"cell": {"a": 3.678, "b": 3.819, "c": 3.904}, "sites": [["Nb", "1a", 0, 0, 0], ["Ni", "1g", 0, 0.5, 0.5], ["Ru", "1f", 0.5, 0.5, 0], ["Rh", "1d", 0.5, 0, 0.5]], "relaxed_in": "r²SCAN", "starting_structure": "a calculated one from the Alexandria database"}, "values": {"mean_charges_e": {"Nb": 1.39, "Ni": -0.23, "Ru": -0.48, "Rh": -0.67}, "mean_basin_volumes_Å3": {"Nb": 12.0, "Ni": 11.7, "Ru": 15.5, "Rh": 15.7}}, "ground_state": {"method": "r²SCAN", "program": "our DFT code", "energy_above_hull_meV_per_atom": 14, "magnetic_order": "ferromagnetic", "kind_of_order_is_decided_in_this_method": false}, "notes_on_the_results": {"notes": ["The remaining notes are on the crystal's structure and ground state.", "The magnetic order is undecided, since the lowest states are too close to rank with confidence. DFT often gives a metal weak moments that the real one lacks, so this one's may not be real."]}, "run_times": {"this_property": ["Our DFT code, r²SCAN single point with Bader charges (4 atoms, 3,744 k-points, spin-polarised): 59 s on 16 vCPUs (AMD EPYC)."]}}